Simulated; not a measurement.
{"formula": "ZnHfN2", "space_group": "I4_1/amd", "property": "Seebeck coefficient against doping and temperature", "of": {"carriers": "holes"}, "method": {"name": "Boltzmann equation at a constant relaxation time, on HSE06's bands with spin–orbit coupling, as our own script fitted them to its levels and r²SCAN's", "program": "The DFT code and BoltzTraP2 26.3.1", "known_error": "In our only tests with gaps over 1 eV in r²SCAN, on three oxides and TiCoSb, whose gaps reach 2.2 eV, it fell short of all 14 measured coefficients, typically by a third."}, "notes": ["BoltzTraP2 interpolated the bands from 195 k-points that symmetry leaves distinct, and misses further points near the edges by about 1 meV.", "Each mass is that of one parabolic band with as many holes and the same conductivity or Seebeck coefficient.", "The values without an axis are for grains of all orientations side by side.", "While one sign of carrier conducts, the coefficient depends on how the relaxation time changes with energy, and not on its length. The second set of values has scattering in proportion to the density of states, which in doped crystals missed measurements by more, nearly always falling short, and sometimes had the wrong sign.", "The highest power factor is sought among the dopings of 10¹⁷ to 10²¹ per cm³ that give the coefficient the carriers' own sign, and leave the Fermi level within 0.5 eV of the gap.", "Doping only moves the Fermi level in the static crystal's bands, which is crude at 10²¹ per cm³. Phonon drag and polarons are left out, and whether the crystal can be so doped or so heated isn't calculated.", "The remaining notes are on the crystal's structure and ground state.", "The gap in r²SCAN is typically 20 to 30% too narrow, by our tests."], "structure": {"origin_choice": 2, "cell": {"a": 4.351, "c": 9.585}, "sites": [["Zn", "4a", 0, 0.75, 0.125], ["Hf", "4b", 0, 0.25, 0.375], ["N", "8e", 0, 0.25, 0.1445]], "relaxed_in": "r²SCAN", "starting_structure": "a calculated one from the Alexandria database"}, "values": {"net_doping_per_cm3": [1e+18, 1e+19, 1e+20, 1e+21], "seebeck_coefficient_microvolt_per_K": {"300 K": [555, 358, 174, 49], "600 K": [649, 451, 257, 89], "900 K": [697, 499, 303, 120]}, "seebeck_coefficient_with_scattering_by_density_of_states_microvolt_per_K": {"300 K": [501, 305, 128, 42], "600 K": [598, 401, 212, 74], "900 K": [656, 458, 265, 101]}, "seebeck_coefficient_by_axis_microvolt_per_K": {"a": {"300 K": [557, 360, 177, 52], "600 K": [653, 455, 261, 92], "900 K": [701, 503, 307, 122]}, "c": {"300 K": [542, 344, 157, 8], "600 K": [610, 412, 215, 32], "900 K": [644, 446, 248, 59]}}, "conductivity_over_relaxation_time_1e18_per_ohm_m_s": {"300 K": [0.05, 0.5, 5.0, 46], "600 K": [0.048, 0.48, 4.8, 45], "900 K": [0.047, 0.47, 4.6, 44]}, "conductivity_over_relaxation_time_by_axis_1e18_per_ohm_m_s": {"a": {"300 K": [0.067, 0.67, 6.6, 65], "600 K": [0.066, 0.66, 6.5, 64], "900 K": [0.065, 0.65, 6.4, 63]}, "c": {"300 K": [0.018, 0.18, 1.7, 7.7], "600 K": [0.014, 0.14, 1.3, 6.9], "900 K": [0.011, 0.11, 1.0, 6.1]}}, "fermi_level_below_the_valence_band_top_eV": {"300 K": [-0.1, -0.04, 0.03, 0.2], "600 K": [-0.26, -0.14, -0.01, 0.2], "900 K": [-0.44, -0.26, -0.07, 0.18]}, "conductivity_mass_in_electron_masses": {"300 K": [0.56, 0.56, 0.57, 0.61], "600 K": [0.58, 0.58, 0.59, 0.63], "900 K": [0.6, 0.61, 0.61, 0.64]}, "seebeck_mass_in_electron_masses": {"300 K": [1.6, 1.6, 1.7, 1.7], "600 K": [1.7, 1.7, 1.7, 1.6], "900 K": [1.6, 1.6, 1.6, 1.5]}, "highest_power_factor_over_relaxation_time_1e10_W_per_m_K2_s": {"300 K": 16, "600 K": 43, "900 K": 67}, "doping_at_that_power_factor_per_cm3": {"300 K": 2e+20, "600 K": 4e+20, "900 K": 6e+20}, "seebeck_coefficient_at_that_power_factor_microvolt_per_K": {"300 K": 118, "600 K": 146, "900 K": 160}, "gap_of_these_bands_eV": 2.14}, "ground_state": {"method": "r²SCAN", "program": "dft", "energy_above_hull_meV_per_atom": 64, "magnetic_order": "none"}, "notes_on_the_results": {"notes": ["The bands are r²SCAN's, corrected by a fit to HSE06's own levels at 54 k-points. Near the edges the fit misses a point that is left out of it by about 10 meV, on average.", "The bands have a gap of 2.14 eV, against a gap of 1.48 eV in r²SCAN with spin–orbit coupling.", "Within 0.3 eV of their top, the valence bands have maxima at the zone-boundary point k = (0.5, 0.5, 0) (2 valleys, shared by 2 bands). Here k is in the reciprocal axes of the conventional cell. Near the conduction band's bottom the fit misses one of HSE06's own levels by 36 meV. Valleys with a barrier of under 15 meV between them count as one.", "The remaining notes are on the crystal's structure and ground state.", "The crystal lies 64 meV per atom above another structure of this formula, one from the Materials Project in space group P3m1."]}, "run_times": {"this_property": ["r²SCAN+SOC single point with band energies, 3 runs (8 atoms, 128 k-points): from 7 s (bands at 48 k-points) to 10 s (bands at 75 k-points) on 16 vCPUs (AMD EPYC), summing to 26 s.", "r²SCAN+SOC single point with band energies, 3 runs (8 atoms, 128 k-points): from 12 s (bands at 18 k-points) to 14 s (bands at 12 k-points) on 4 vCPUs (AMD EPYC), summing to 39 s.", "Gaussian-process model of a hybrid's correction to the bands, 4 runs: 1 s each on 4 vCPUs (Intel Xeon), summing to 4 s.", "HSE06+SOC single point with band energies, 3 runs (8 atoms, 75 k-points, light settings): from 42 s (bands at 12 k-points) to 56 s (bands at 18 k-points) on 16 vCPUs (AMD EPYC), summing to 2.4 min.", "BoltzTraP2, band interpolation and Boltzmann transport (8 atoms, 7 bands, 195 irreducible k-points): 5 s on 4 vCPUs (Intel Xeon).", "BoltzTraP2, band interpolation and search for valleys (8 atoms, 7 bands, 195 irreducible k-points): 3 s on 4 vCPUs (Intel Xeon).", "Together these used 48 vCPU-minutes."]}}